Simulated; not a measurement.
{"material": "amorphous Si₆₃Ge₃₇ oxide", "family": "silicate glasses and oxynitrides", "design": {"base": "Si", "second": "Ge", "second_percent": 37, "third": null, "third_percent": 0, "fourth": null, "fourth_percent": 0, "nitrogen": 0}, "nominal_atomic_percent": {"Ge": 12.33, "O": 66.67, "Si": 21.0}, "method": "One cell of this glass, which learned potentials quenched from the melt and DFT then relaxed. One cell's values scatter about the glass's. Springs kept the hot anions from pairing. So fast a quench leaves more disorder than a real glass has, and the composition may really crystallise or unmix. VASP then calculated the cells in r²SCAN+rVV10 at one k-point, without spin. A cell counts as relaxed if no force is over 0.15 eV/Å. A learned potential proposes how the ions follow a strain or a field, and directions in which it slides are pinned. That can leave one cell's modulus a fifth too high. The moduli are Voigt's averages, an upper bound. Neighbours are counted within 1.32 times the cation's usual distance to its three nearest anions, and their means are over the cations. The mean bond length averages each kind of bond's median. The formation energy is from the elements' crystals and molecules, whose runs had their own cutoff and k-meshes, with no correction. The electrons' responses are plain r²SCAN's. The spectrum is of independent electrons on a finer mesh, with the empty bands raised by HSE06's shift. Tauc's line is fitted where α is 30,000 to 200,000 per cm, and no gap is given where it ends well below the cells' lowest transitions. The index is at 633 nm, from ε∞ in a finite field, with that spectrum's dispersion.", "check_against_measurements": {"summary": "Against measurements on dense films and bulk glasses of oxides and oxynitrides, this method's mean error, and its root-mean-square error in a change, were: density 1% low and 5% (45 cases); Young's modulus 18% low and 21% (29 cases); index 1% high and 3% (34 cases); dielectric constant κ 3% low and 37% (76 cases); Tauc gap 13% low and 23% (31 cases, and 1 with no value). Over amorphous materials of all sorts, they were 1% high and 2% for 50 bond lengths, and 1% high and 13% for 53 coordination numbers. No formation energy or thermal conductivity was compared.", "properties": {"density": {"bar": "met", "least_change_taken_as_resolved": "12%"}, "Young's modulus": {"bar": "missed, with an error in a change of 21% (23% among films), against a bar of 11% and 64% for predicting no change", "least_change_taken_as_resolved": "26%"}, "refractive index": {"bar": "missed, with an error in a change of 4.1% among films, against a bar of 3.5% and 19% for predicting no change", "least_change_taken_as_resolved": "7%"}, "dielectric constant κ": {"bar": "missed, with an error in a change of 37% (45% among films), against a bar of 15% and 90% for predicting no change", "least_change_taken_as_resolved": "57%"}, "Tauc gap": {"bar": "missed, with an error in a change of 23%, against a bar of 9% and 39% for predicting no change", "least_change_taken_as_resolved": "26%"}, "mean bond length": {"bar": "missed, with an error in a change of 2.7% among films, against a bar of 2% and 22% for predicting no change", "least_change_taken_as_resolved": "4%"}, "mean coordination number": {"bar": "missed, with an error in a change of 13% (15% among films), against a bar of 10% and 69% for predicting no change", "least_change_taken_as_resolved": "17%"}}}, "atoms_in_the_cell": {"Ge": 12, "O": 66, "Si": 21}, "density_g_per_cm3": 2.876, "youngs_modulus_gpa": 68.609, "mean_coordination": 4.0, "mean_bond_length_angstrom": 1.664, "formation_energy_ev_per_atom": -2.544, "static_dielectric_constant": 4.505, "refractive_index": 1.537, "tauc_gap_ev": 5.926, "bulk_modulus_gpa": 41.068, "shear_modulus_gpa": 28.082, "electronic_dielectric_constant": 2.332, "hse06_gap_between_levels_at_gamma_ev": 6.171, "failures": [], "structure_from_the_learned_potential": {"cubic_cell_side_angstrom": 11.357, "positions_angstrom": {"Ge": [[4.205, 4.271, 6.018], [6.212, 0.535, 5.778], [7.626, 9.485, 3.082], [9.604, 3.747, 8.398], [5.47, 8.756, 5.433], [7.59, 4.541, 3.539], [1.436, 11.175, 11.311], [2.67, 8.918, 1.85], [4.227, 6.754, 0.339], [10.478, 5.628, 2.919], [5.534, 9.538, 0.941], [3.345, 2.077, 1.463]], "O": [[4.141, 9.859, 1.939], [3.058, 7.222, 1.588], [0.513, 4.529, 11.351], [9.063, 4.65, 2.618], [5.61, 7.829, 0.531], [1.735, 9.545, 0.517], [8.305, 2.938, 9.222], [7.793, 1.105, 6.177], [2.7, 0.943, 0.318], [10.893, 8.646, 4.665], [6.272, 0.157, 8.689], [6.009, 7.388, 6.351], [10.512, 6.078, 4.595], [3.882, 3.002, 4.874], [3.128, 1.318, 3.01], [4.844, 5.136, 0.401], [5.217, 1.53, 6.834], [10.43, 7.262, 6.899], [2.865, 0.499, 5.451], [0.239, 2.433, 1.626], [11.14, 0.308, 0.242], [1.407, 7.165, 5.656], [10.599, 9.754, 8.964], [1.762, 9.16, 3.313], [6.228, 4.321, 2.502], [8.757, 7.899, 8.803], [1.24, 10.469, 7.177], [2.242, 3.406, 9.759], [10.576, 6.809, 1.645], [8.063, 6.039, 6.952], [8.155, 10.181, 9.931], [11.267, 11.082, 3.891], [3.411, 6.996, 10.179], [6.062, 10.199, 6.208], [5.878, 4.684, 6.341], [3.735, 11.013, 7.835], [9.395, 3.256, 6.737], [9.817, 1.617, 4.733], [2.549, 3.621, 1.436], [7.076, 3.685, 0.078], [6.919, 10.28, 1.702], [1.269, 5.783, 9.139], [10.777, 9.373, 2.096], [9.69, 8.525, 11.208], [5.325, 0.802, 4.294], [4.973, 2.513, 1.053], [1.497, 10.983, 9.603], [2.088, 1.687, 7.638], [5.573, 10.416, 10.807], [11.208, 3.403, 8.984], [7.705, 3.199, 4.638], [8.58, 10.624, 4.02], [3.556, 5.73, 5.309], [9.46, 2.438, 0.133], [3.451, 3.948, 7.546], [9.672, 5.456, 8.763], [0.594, 4.77, 2.674], [7.254, 5.976, 4.463], [3.746, 8.422, 5.396], [4.24, 1.912, 9.166], [6.254, 8.751, 3.868], [1.459, 8.392, 8.935], [9.515, 0.898, 2.224], [3.145, 6.963, 7.597], [7.301, 1.114, 10.889], [8.501, 8.172, 2.33]], "Si": [[5.765, 3.934, 0.998], [9.856, 8.232, 1.423], [2.987, 2.731, 8.51], [0.962, 3.861, 1.403], [8.017, 2.55, 10.77], [6.766, 6.008, 6.014], [6.87, 11.121, 10.13], [4.869, 0.758, 8.225], [0.204, 9.545, 3.505], [9.326, 9.097, 9.731], [2.435, 0.221, 7.001], [2.317, 7.022, 8.987], [11.175, 7.275, 5.47], [10.415, 1.516, 1.039], [8.676, 2.347, 5.612], [0.917, 4.339, 9.792], [0.835, 9.853, 8.657], [2.982, 7.085, 5.993], [9.786, 0.367, 3.723], [9.227, 6.701, 7.836], [3.799, 1.425, 4.474]]}}, "structure_relaxed_by_dft": {"cubic_cell_side_angstrom": 11.327, "positions_angstrom": {"Ge": [[4.188, 4.248, 5.996], [6.21, 0.544, 5.751], [7.617, 9.465, 3.076], [9.58, 3.742, 8.385], [5.451, 8.738, 5.414], [7.549, 4.542, 3.533], [1.436, 11.132, 11.269], [2.661, 8.89, 1.862], [4.216, 6.734, 0.344], [10.445, 5.61, 2.913], [5.516, 9.529, 0.948], [3.341, 2.06, 1.442]], "O": [[4.121, 9.853, 1.949], [3.048, 7.19, 1.601], [0.51, 4.518, 0.011], [9.02, 4.649, 2.601], [5.594, 7.817, 0.538], [1.727, 9.505, 0.52], [8.269, 2.944, 9.194], [7.789, 1.11, 6.171], [2.699, 0.939, 0.283], [10.85, 8.628, 4.666], [6.271, 0.154, 8.654], [5.986, 7.379, 6.352], [10.459, 6.059, 4.592], [3.863, 2.99, 4.839], [3.114, 1.293, 2.982], [4.832, 5.117, 0.379], [5.207, 1.538, 6.804], [10.398, 7.243, 6.899], [2.868, 0.481, 5.423], [0.26, 2.402, 1.619], [11.107, 0.295, 0.213], [1.391, 7.129, 5.639], [10.563, 9.741, 8.927], [1.759, 9.131, 3.329], [6.178, 4.321, 2.51], [8.715, 7.889, 8.791], [1.232, 10.43, 7.133], [2.238, 3.381, 9.753], [10.581, 6.798, 1.648], [8.038, 6.013, 6.955], [8.137, 10.167, 9.939], [11.25, 11.072, 3.896], [3.398, 6.994, 10.158], [6.058, 10.179, 6.184], [5.859, 4.666, 6.333], [3.737, 10.974, 7.798], [9.382, 3.271, 6.718], [9.794, 1.649, 4.703], [2.559, 3.615, 1.443], [7.077, 3.695, 0.1], [6.911, 10.27, 1.7], [1.273, 5.756, 9.112], [10.756, 9.366, 2.1], [9.695, 8.507, 11.176], [5.325, 0.802, 4.262], [4.97, 2.495, 1.035], [1.51, 10.936, 9.561], [2.08, 1.669, 7.618], [5.544, 10.402, 10.778], [11.182, 3.387, 8.966], [7.665, 3.199, 4.634], [8.563, 10.608, 4.025], [3.554, 5.712, 5.276], [9.448, 2.436, 0.122], [3.428, 3.935, 7.525], [9.651, 5.447, 8.77], [0.587, 4.736, 2.694], [7.227, 5.978, 4.462], [3.726, 8.402, 5.366], [4.236, 1.899, 9.141], [6.242, 8.717, 3.851], [1.437, 8.356, 8.894], [9.492, 0.88, 2.206], [3.146, 6.941, 7.57], [7.266, 1.129, 10.865], [8.49, 8.148, 2.322]], "Si": [[5.748, 3.924, 0.997], [9.85, 8.216, 1.42], [2.978, 2.716, 8.493], [0.969, 3.841, 1.416], [7.996, 2.555, 10.747], [6.741, 5.996, 6.016], [6.848, 11.102, 10.108], [4.867, 0.753, 8.193], [0.203, 9.531, 3.516], [9.301, 9.085, 9.711], [2.431, 0.209, 6.969], [2.315, 7.0, 8.957], [11.131, 7.252, 5.465], [10.394, 1.502, 1.024], [8.657, 2.36, 5.6], [0.918, 4.322, 9.781], [0.827, 9.82, 8.615], [2.969, 7.062, 5.965], [9.765, 0.38, 3.716], [9.196, 6.686, 7.838], [3.791, 1.41, 4.443]]}}, "run_times": ["melt and quench on the learned potential PET-MAD-S 1.6 (with VASP's single points, to correct its pressure), 6 runs (99 to 102 atoms): 6,872 to 10,758 s each on 4 vCPUs (AMD EPYC).", "r²SCAN+rVV10 relaxation in VASP, 6 runs (99 to 102 atoms): 519 to 1,126 s each on 16 vCPUs (AMD EPYC, Intel Xeon).", "r²SCAN response to a field in VASP, 4 runs (99 to 102 atoms): 1,410 to 2,444 s each on 16 vCPUs (AMD EPYC, Intel Xeon).", "r²SCAN+rVV10 force constants in VASP, 4 runs (99 to 102 atoms): 1,139 to 3,195 s each on 16 vCPUs (AMD EPYC, Intel Xeon).", "r²SCAN+rVV10 elastic constants in VASP, 6 runs (99 to 102 atoms): 1,441 to 3,638 s each on 16 vCPUs (AMD EPYC, Intel Xeon).", "HSE06 levels in VASP, 4 runs (99 to 102 atoms): 204 to 320 s each on 16 vCPUs (AMD EPYC, Intel Xeon).", "r²SCAN optical spectrum in VASP, 4 runs (99 to 102 atoms): 504 to 1,107 s each on 16 vCPUs (AMD EPYC).", "r²SCAN response to a field in VASP (again, by damped steps, as the Born charges had missed their sum rule) (102 atoms): 3,718 s on 16 vCPUs (Intel Xeon)."]}